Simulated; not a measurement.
{"formula": "V2AlC", "space_group": "P6_3/mmc", "property": "dilute substitutional solute", "of": {"solute": "Zn"}, "method": {"name": "r²SCAN supercell, relaxed in a fixed cell and corrected for its strain", "program": "dft", "known_error": "In pure non-magnetic metals, plain r²SCAN missed 22 measured heats of solution by 0.13 eV on average and up to 0.5, 32 changes of volume by 0.6 Å³ and up to 3.8, with transition metals' the worst, and 18 bindings with a vacancy by 0.07 eV and up to 0.2, and all three heats at saturation were 0.3 to 0.7 eV too high; no compound was checked."}, "notes": ["One atom of Zn took the place of one of Al or V or C in a supercell of 96 atoms that repeats every 10.0 Å, and the atoms were relaxed in the fixed cell. Each of three unlike sites was calculated.", "No site between the atoms was calculated. Each relaxation kept its starting symmetry, so a lower form with less would have been missed. Zero-point motion and the entropy of vibrations are left out."], "values": {"replaces": "Al", "heat_of_solution_from_its_element_eV": -0.12, "chemical_potential_of_the_replaced_atom_for_that_heat_from_its_element_eV": -0.67, "heat_of_solution_at_saturation_eV": -0.05, "change_of_volume_Å3_per_solute_atom": -0.7}, "structure": {"cell": {"a": 2.885, "c": 13.116}, "sites": [["V", "4f", "1/3", "2/3", 0.5856], ["Al", "2c", "1/3", "2/3", 0.25], ["C", "2a", 0, 0, 0]], "relaxed_in": "r²SCAN", "starting_structure": "a calculated one from the Materials Project"}, "ground_state": {"method": "r²SCAN", "program": "dft", "energy_above_hull_meV_per_atom": 0, "magnetic_order": "none"}, "notes_on_the_results": {"notes": ["Its heat of solution on Al is −0.12 eV, counted from hcp Zn (space group P6_3/mmc), so dissolving it gives off heat. That is for the growth of the host that favours the solute most, with a chemical potential, counted from the element at 0 K, of −0.67 eV for Al, in equilibrium with solid V₂C from the Materials Project. It would be 1.79 eV on V and 4.28 eV on C, in the growth that favours each. So those differences aren't site preferences. In a growth in which the host is poorest in Al, the Zn prefers the site of Al to that of V by 2.62 eV. In a growth in which the host is poorest in V, the Zn prefers the site of Al to that of V by 1.39 eV. In a growth in which the host is poorest in C, the Zn prefers the site of Al to that of V by 2.21 eV. At saturation the heat on Al is −0.05 eV, with chemical potentials, counted from the elements at 0 K, of −0.07 eV for Zn and −0.67 eV for Al, in equilibrium with solid V₁₂Al₃C₈ from the Materials Project, solid V₂C from the Materials Project and solid VZn₂ from Alexandria. That heat depends on how stable solid VZn₂ really is, for which only a predicted structure was used. With little or no cost even then, it may dissolve far beyond the dilute limit, or form a compound that isn't listed.", "Relaxing moves the nearest atoms: 6 V by 0.01 Å outwards on average; 6 Al by 0.03 Å inwards on average. By the cell's stress and the host's bulk modulus, each atom of Zn would shrink the crystal by 0.7 Å³, or 6% of a mean atom's volume. No moment was put on the solute."]}, "run_times": {"this_property": ["Choice of a supercell: 2 s on 16 vCPUs (Intel Xeon).", "r²SCAN single point, 3 runs (8 atoms, 2,160 k-points): 7 to 13 s each on 4 vCPUs, summing to 32 s.", "r²SCAN single point, 6 runs (96 atoms): from 75 s (18 k-points, spin-polarised) to 3.3 min (180 k-points) on 16 vCPUs (AMD EPYC), summing to 12 min.", "r²SCAN relaxation in a fixed cell, 6 runs (96 atoms, 18 k-points): from 42 s to 86 s (both of those: 4 steps) on 16 vCPUs (AMD EPYC), summing to 6.1 min.", "Together these used 4.9 vCPU-hours.", "Its runs, timed or not, include those on the perfect crystal, but not any shared ones behind its elements' energies and its competing phases."]}}